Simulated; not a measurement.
{"formula": "Y4Rh3Au", "space_group": "P4/mmm", "property": "relaxed structure and formation energy", "method": {"name": "r²SCAN", "program": "dft", "known_error": "On alloys and other crystals with few anions or none in our tests, it missed measured formation enthalpies by 0.05 eV per atom and volumes by 1.5% on average. Its competing phases and elements may have used any of our builds. Put on one zero, their energies agreed within 0.13 meV per atom in nine of ten, but about one magnetic run in fifty ended in another state."}, "notes": ["A learned potential took the relaxation's first steps, and DFT finished it. No distortion of lower symmetry was looked for, except any that an order of spins or orbitals brings, so the crystal may be unstable against one.", "The values with spin–orbit coupling rest on a further run, with no atom moved. All the others leave it out.", "The hull is built from a list of measured and predicted phases of these elements, in the same method. Most of those were relaxed by a learned potential and then loosely by DFT, which in a few left the potential's cell as it was.", "In our tests the cohesive energies of 22 transition metals missed by 0.4 eV per atom on average, and a compound carries its elements' errors in proportion.", "The states at the Fermi level are averaged over about 0.1 eV.", "A label such as Y1 counts that element's sites, in the structure's order.", "The formation energy is relative to hcp Y (ferromagnetic in r²SCAN, unlike the real metal; the moments lower that metal by about 40 meV per Y atom), fcc Rh and fcc Au.", "Our list of phases has no other structure of this formula, so none was compared."], "values": {"formation_energy_eV_per_atom": -0.882, "energy_above_hull_meV_per_atom": 13, "cohesive_energy_eV_per_atom": 5.41, "band_gap_eV": 0.0, "states_at_fermi_level_per_eV_per_atom": 0.51, "unenhanced_sommerfeld_coefficient_mJ_per_K2_per_mol_of_atoms": 1.19, "density_g_per_cm3": 8.62, "volume_Å3_per_atom": 20.74, "magnetic_order": "none", "formation_energy_with_spin_orbit_eV_per_atom": -0.886, "band_gap_with_spin_orbit_eV": 0.0, "states_at_fermi_level_with_spin_orbit_per_eV_per_atom": 0.5, "dimensions_of_bonding": 3, "is_polar": false, "nearest_neighbours_Å": {"Y–Rh": 2.95, "Y–Au": 3.1}, "neighbours": {"Y1": "8 Rh (4 at 2.97 and 4 at 2.98 Å) and 6 Y (1 at 3.41 and 5 at 3.43 Å)", "Y2": "4 Rh at 2.95 Å, 4 Au at 3.10 Å and 5 Y (1 at 3.41 and 4 at 3.43 Å)", "Rh1": "8 Y at 2.97 Å and 6 Rh (4 at 3.43 and 2 at 3.45 Å)", "Rh2": "8 Y (4 at 2.95 and 4 at 2.98 Å) and 5 Rh (4 at 3.43 and 1 at 3.45 Å)", "Au": "8 Y at 3.10 Å and 4 Au at 3.43 Å"}, "shortest_distances_of_other_pairs_Å": {"Rh–Au": 3.62}, "lowest_mixture_of_other_formulas": [{"formula": "YRh", "space_group": "Pm-3m", "share_of_atoms": 0.75, "formation_energy_eV_per_atom": -0.874, "structure_is_from": "the Materials Project"}, {"formula": "YAu", "space_group": "Cmcm", "share_of_atoms": 0.25, "formation_energy_eV_per_atom": -0.957, "structure_is_from": "the Materials Project"}], "energy_above_that_mixture_meV_per_atom": 13}, "structure": {"cell": {"a": 3.426, "c": 14.138}, "sites": [["Y", "2g", 0, 0, 0.1212], ["Y", "2g", 0, 0, 0.3628], ["Rh", "1c", 0.5, 0.5, 0], ["Rh", "2h", 0.5, 0.5, 0.244], ["Au", "1d", 0.5, 0.5, 0.5]], "relaxed_in": "r²SCAN", "before_relaxation": {"source": "a guess, made by putting other elements into another crystal's structure, and relaxing or resizing it with learned potentials", "space_group": "P4/mmm", "cell": {"a": 3.447, "c": 13.966}, "sites": [["Y", "2g", 0, 0, 0.1213], ["Y", "2g", 0, 0, 0.3634], ["Rh", "1c", 0.5, 0.5, 0], ["Rh", "2h", 0.5, 0.5, 0.2441], ["Au", "1d", 0.5, 0.5, 0.5]]}}, "notes_on_the_results": {"notes": ["The relaxed crystal is itself among the listed phases, one built by analogy with a form of Y₄Ag₃Au.", "No lower state came from starting with parallel or opposed spins. The first, coarse run had moments, which died in the relaxation."]}, "run_times": {"relaxation_and_ground_state": ["The learned potential PET-MAD, first guess at the structure, which DFT may not use (8 atoms): 7 s on 4 vCPUs (AMD EPYC).", "r²SCAN single point, 11 runs: from 9 s (8 atoms, 256 k-points, light settings) to 37 s (16 atoms, 100 k-points, spin-polarised, light settings) on 4 vCPUs, summing to 3.4 min.", "r²SCAN single point (16 atoms, 128 k-points, spin-polarised, light settings): 17 s on 16 vCPUs (AMD EPYC).", "r²SCAN relaxation, 3 runs (8 atoms, 4 steps): from 9 s (588 k-points) to 15 s (256 k-points, spin-polarised) on 16 vCPUs (AMD EPYC), summing to 38 s.", "r²SCAN single point with band energies (8 atoms, 256 k-points, bands at 141 k-points): 19 s on 4 vCPUs (AMD EPYC).", "r²SCAN single point with density of states (8 atoms, 100 k-points, 800-point k-mesh for the density of states): 13 s on 4 vCPUs (AMD EPYC).", "r²SCAN+SOC single point with density of states (8 atoms, 100 k-points, 800-point k-mesh for the density of states): 18 s on 16 vCPUs (AMD EPYC).", "Together these used 36 vCPU-minutes."]}}